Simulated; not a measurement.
{"material": "amorphous SiO₂/largely crystalline HfO₂ with an oxide layer of Po", "family": "dipole layers between amorphous silica and largely crystalline hafnia", "design": {"dopant": "Po", "codopant": null, "share": 50}, "added_cations_1e14_per_cm2": {"Po": 7.26}, "method": "Learned potentials made this structure. NEP89 quenched the two films, and PET-MAD relaxed them, and then, with every mass set to 25 u, melted the middle of the stack at 5000 K, held it at 3200 K for 4.5 ps, cooled it to 1400 K in 9 ps and then to 100 K, and relaxed it. r²SCAN at 500 eV (PAW, Γ point, dipole correction) then relaxed it for up to 12 steps, towards 0.12 eV/Å. Atoms tagged 0 stayed where the potentials put them, and those tagged 2 moved as one body. The undoped stacks' and crystalline oxides' values were calculated beforehand in the DFT code, with the same PAW files. A threshold shift is the vacuum step of a blank, which is the same stack with a layer of HfO₂, less this stack's.", "check_against_measurements": "This method missed its check: for six elements, differences between mean shifts were 0.32 V off, where 0.25 was allowed and predicting no change gives 0.44. That supports a large change's direction, and not its size. The other quantities are unchecked. No measured shift was compared for Po.", "limits": "There is no silicon channel, gate metal or fixed charge, and the layer was put at the interface by hand. The potentials have no explicit long-range electrostatics. PET-MAD's energies favour large dipoles more than r²SCAN's do, so it probably exaggerates differences between layers. The slab's free faces can set its gap. The melt's height is fixed by an assumed volume for each oxide, which the added thickness mostly repeats.", "note": "This is one small glass. Its step scatters from glass to glass by 0.6 to 1.2 V, depending on the layer, so only the mean of many is a prediction. A state's shares are as the DFT code divides it among the atoms, and another division would give other shares.", "zero_of_the_shifts": "The blank only adds HfO₂ to HfO₂, which should shift nothing, yet its vacuum step lies 0.26 ± 0.05 V from that of the stack with no layer, for an unknown cause. So the zero of these shifts is unsure by about that much, and those from the blank were mostly more negative than the measured ones.", "threshold_shift_of_all_cells_V": {"mean": -0.785, "standard_error": 0.059, "cells": 126, "mean_from_the_stack_with_no_layer": -0.517}, "r2SCAN": {"vacuum_step_hafnia_less_silica_eV": 0.185, "slab_gap_eV": 2.53, "highest_filled_state_shares": {"Si": 0.0, "O": 0.96, "Hf": 0.04, "Po": 0.0}, "lowest_empty_state_shares": {"Si": 0.03, "O": 0.49, "Hf": 0.0, "Po": 0.47}, "threshold_shift_V": -1.801, "largest_force_left_eV_per_angstrom": 1.072, "dopants": {"Po": {"effective_coordination_number": 3.98, "oxygen_bond_angstrom": 2.107, "share_of_its_oxygens_on_Si": 0.36, "share_of_its_oxygens_on_Hf": 0.57}}, "Si_O_Si_bridges": 41, "oxygens_on_one_Si": 14, "O_O_bonds": 0}, "structure_from_the_learned_potentials": {"cell_angstrom": [10.5, 10.5, 30.0], "elements": "Si O Si O O O O O O Si O O O O Si Si O Si O Si O O O O Si O Si Si O O Si O O Si Si Si O O O Si O Si O O O Si Si Si Si O O O O O O O O O O O Si Si O O Si O O Si O O O O Hf O O O O O O O O O O O Hf Hf Hf O Hf O O O O O Hf Hf O O Hf O Hf O O O Hf O O O O Hf Hf O O Hf O O O O Hf Hf O O Hf Hf O O Hf O O Hf O O O Hf Hf O O O Hf O Hf O Hf O Po O O Po O O O O O Po O Po O O Po Po Po O O O O O Po O", "tags": "111010101100101011100001100001100000100110101101111001101110001000011100111121222112111212221112212122221211222122212111211211122111122112212222111111111111111111111111", "positions_angstrom": [[1.77, 8.123, 13.471], [0.013, 0.717, 10.421], [9.536, 9.371, 14.035], [9.895, 1.526, 6.427], [7.487, 3.318, 17.23], [2.95, 8.216, 5.705], [3.702, 1.428, 12.385], [3.954, 6.67, 9.13], [8.244, 4.147, 12.303], [9.028, 3.014, 13.127], [7.539, 0.433, 5.658], [5.524, 9.154, 5.63], [1.483, 7.328, 12.066], [8.316, 4.594, 8.07], [9.241, 0.411, 11.343], [4.426, 3.384, 8.953], [1.83, 4.632, 15.128], [6.971, 5.307, 8.726], [1.879, 2.426, 10.682], [0.412, 2.685, 6.97], [1.203, 8.597, 7.616], [1.874, 0.763, 8.594], [1.94, 2.366, 6.554], [7.413, 5.581, 10.233], [8.213, 5.586, 11.635], [10.326, 4.081, 6.405], [7.068, 9.426, 6.1], [8.041, 10.284, 8.7], [0.317, 2.795, 8.599], [6.332, 6.731, 8.154], [1.598, 3.544, 13.986], [9.375, 7.399, 7.65], [2.1, 6.208, 7.199], [9.219, 7.242, 6.033], [4.06, 9.236, 6.359], [2.875, 1.327, 7.404], [0.051, 3.481, 13.412], [3.12, 4.274, 8.624], [8.546, 5.795, 5.708], [9.868, 5.65, 17.376], [9.581, 2.67, 19.778], [1.636, 7.568, 6.426], [8.007, 10.364, 10.336], [5.764, 4.244, 8.599], [9.475, 9.717, 12.406], [3.161, 2.741, 11.606], [8.265, 1.59, 6.535], [5.143, 7.726, 8.78], [0.568, 6.831, 10.825], [4.373, 3.15, 10.572], [8.871, 1.736, 12.13], [0.289, 7.352, 5.5], [3.415, 0.221, 6.36], [9.748, 6.083, 11.387], [9.737, 0.176, 14.947], [9.588, 9.929, 8.364], [4.864, 8.019, 12.456], [2.772, 7.379, 14.471], [4.144, 5.745, 16.112], [7.849, 1.303, 8.114], [10.303, 8.498, 8.414], [2.657, 5.803, 8.674], [1.482, 5.958, 9.801], [7.112, 9.356, 7.732], [8.732, 4.411, 6.526], [4.313, 8.902, 7.911], [8.168, 8.371, 5.499], [0.979, 1.692, 9.592], [1.908, 2.017, 14.425], [0.019, 8.103, 9.96], [4.19, 2.051, 8.05], [7.878, 3.098, 6.034], [5.902, 4.677, 16.868], [1.89, 8.494, 19.722], [9.086, 6.029, 18.728], [0.791, 0.368, 20.883], [0.749, 4.132, 24.5], [0.611, 6.147, 20.763], [4.251, 4.132, 24.5], [0.75, 9.381, 24.501], [9.502, 1.722, 22.491], [4.162, 3.938, 17.756], [2.055, 2.654, 17.09], [7.75, 9.38, 24.5], [7.49, 2.855, 19.184], [2.47, 6.607, 20.144], [6.105, 9.76, 20.138], [4.252, 9.38, 24.501], [2.539, 10.472, 19.892], [6.001, 9.698, 22.681], [5.999, 1.725, 22.491], [9.502, 9.697, 22.68], [7.728, 0.306, 20.818], [2.71, 2.073, 19.681], [9.242, 7.055, 20.404], [2.5, 8.23, 24.072], [4.247, 6.94, 24.438], [3.113, 6.59, 18.224], [9.502, 2.981, 24.073], [6.932, 0.727, 15.832], [4.251, 5.565, 22.97], [7.753, 4.131, 24.501], [7.753, 6.939, 24.441], [4.252, 1.691, 24.448], [9.536, 0.562, 19.93], [2.5, 4.45, 22.682], [4.294, 10.452, 20.821], [5.6, 8.06, 15.259], [9.502, 4.445, 22.678], [6.001, 2.98, 24.074], [9.502, 8.23, 24.072], [5.957, 9.695, 18.198], [0.751, 6.939, 24.445], [4.252, 0.318, 22.975], [2.495, 6.976, 22.487], [4.276, 5.438, 20.721], [0.752, 1.69, 24.447], [4.715, 7.988, 19.746], [2.46, 4.963, 17.057], [4.2, 3.499, 19.656], [2.503, 1.728, 22.493], [7.801, 5.666, 20.906], [6.123, 6.424, 20.002], [2.501, 2.982, 24.076], [0.484, 0.79, 18.359], [6.239, 4.582, 19.056], [0.948, 2.849, 18.856], [6.002, 4.448, 22.683], [6.002, 6.973, 22.489], [7.571, 7.417, 15.922], [8.148, 1.062, 18.363], [9.75, 8.906, 19.446], [6.582, 5.721, 15.264], [7.752, 0.315, 22.974], [0.75, 5.567, 22.971], [5.784, 10.381, 12.455], [7.33, 8.088, 20.284], [7.751, 1.689, 24.443], [0.752, 0.318, 22.974], [0.694, 6.663, 17.326], [7.753, 5.564, 22.972], [9.504, 6.973, 22.489], [6.001, 8.23, 24.071], [2.502, 9.702, 22.684], [8.676, 1.634, 16.266], [7.277, 6.517, 12.576], [6.236, 6.82, 17.773], [4.538, 8.313, 17.61], [8.16, 8.52, 14.251], [8.905, 5.913, 16.135], [0.364, 8.429, 14.234], [8.136, 2.678, 14.439], [5.286, 3.339, 15.423], [5.668, 1.66, 14.485], [5.734, 8.538, 10.053], [4.72, 6.498, 14.288], [4.215, 0.644, 15.549], [8.981, 8.566, 16.881], [3.918, 9.932, 11.73], [0.323, 8.752, 17.684], [2.275, 0.899, 16.108], [2.14, 4.518, 19.232], [5.709, 2.162, 19.679], [2.66, 3.821, 12.714], [0.15, 4.227, 17.471], [2.424, 9.59, 13.1], [6.822, 8.501, 11.972], [3.076, 10.166, 17.956]]}, "structure_after_r2SCAN": {"cell_angstrom": [10.5, 10.5, 30.0], "elements": "Si O Si O O O O O O Si O O O O Si Si O Si O Si O O O O Si O Si Si O O Si O O Si Si Si O O O Si O Si O O O Si Si Si Si O O O O O O O O O O O Si Si O O Si O O Si O O O O Hf O O O O O O O O O O O Hf Hf Hf O Hf O O O O O Hf Hf O O Hf O Hf O O O Hf O O O O Hf Hf O O Hf O O O O Hf Hf O O Hf Hf O O Hf O O Hf O O O Hf Hf O O O Hf O Hf O Hf O Po O O Po O O O O O Po O Po O O Po Po Po O O O O O Po O", "tags": "111010101100101011100001100001100000100110101101111001101110001000011100111121222112111212221112212122221211222122212111211211122111122112212222111111111111111111111111", "positions_angstrom": [[1.703, 7.958, 13.455], [-0.058, 0.792, 10.455], [9.466, 9.259, 13.995], [9.895, 1.526, 6.427], [7.3, 3.123, 17.139], [2.95, 8.216, 5.705], [3.748, 1.139, 12.104], [3.954, 6.67, 9.13], [8.339, 3.989, 12.25], [9.022, 2.827, 13.152], [7.539, 0.433, 5.658], [5.524, 9.154, 5.63], [1.472, 7.256, 11.997], [8.316, 4.594, 8.07], [9.188, 0.332, 11.352], [4.426, 3.384, 8.953], [1.669, 4.237, 15.05], [6.972, 5.296, 8.741], [1.893, 2.428, 10.639], [0.412, 2.685, 6.97], [1.203, 8.597, 7.616], [1.874, 0.763, 8.594], [1.94, 2.366, 6.554], [7.4, 5.536, 10.266], [8.243, 5.449, 11.65], [10.326, 4.081, 6.405], [7.068, 9.426, 6.1], [8.041, 10.284, 8.7], [0.317, 2.795, 8.599], [6.348, 6.725, 8.169], [1.609, 3.144, 13.882], [9.375, 7.399, 7.65], [2.1, 6.208, 7.199], [9.219, 7.242, 6.033], [4.06, 9.236, 6.359], [2.875, 1.327, 7.404], [0.125, 3.118, 13.165], [3.12, 4.274, 8.624], [8.546, 5.795, 5.708], [9.579, 5.047, 17.26], [9.534, 2.317, 19.92], [1.636, 7.568, 6.426], [7.984, 10.285, 10.323], [5.764, 4.244, 8.599], [9.487, 9.602, 12.355], [3.22, 2.561, 11.543], [8.265, 1.59, 6.535], [5.15, 7.721, 8.778], [0.537, 6.777, 10.779], [4.408, 3.114, 10.558], [8.598, 1.524, 12.223], [0.289, 7.352, 5.5], [3.415, 0.221, 6.36], [9.741, 6.012, 11.334], [9.642, 0.002, 14.973], [9.588, 9.929, 8.364], [4.868, 7.666, 12.32], [2.631, 7.109, 14.424], [3.959, 5.459, 15.985], [7.849, 1.303, 8.114], [10.303, 8.498, 8.414], [2.657, 5.803, 8.674], [1.458, 5.928, 9.758], [7.112, 9.356, 7.732], [8.732, 4.411, 6.526], [4.313, 8.902, 7.911], [8.168, 8.371, 5.499], [0.963, 1.687, 9.592], [1.979, 1.63, 14.265], [0.007, 8.084, 9.953], [4.19, 2.051, 8.05], [7.878, 3.098, 6.034], [5.697, 4.343, 16.634], [1.706, 7.869, 19.586], [8.667, 5.15, 18.618], [0.45, -0.463, 20.762], [0.414, 3.111, 24.372], [0.314, 5.423, 20.565], [3.916, 3.112, 24.372], [0.415, 8.361, 24.373], [9.167, 0.702, 22.363], [3.947, 3.353, 17.44], [1.702, 2.024, 16.932], [7.416, 8.36, 24.372], [7.378, 2.961, 19.212], [2.149, 5.955, 20.016], [5.831, 8.959, 20.08], [3.917, 8.36, 24.372], [2.225, 9.916, 19.761], [5.666, 8.677, 22.553], [5.664, 0.704, 22.363], [9.167, 8.677, 22.552], [7.467, -0.595, 20.707], [2.483, 1.523, 19.55], [8.963, 6.256, 20.272], [2.165, 7.21, 23.943], [3.912, 5.92, 24.31], [2.983, 6.029, 18.132], [9.167, 1.96, 23.945], [6.792, 0.546, 15.824], [3.916, 4.545, 22.842], [7.418, 3.111, 24.373], [7.418, 5.918, 24.313], [3.917, 0.67, 24.32], [9.186, 0.296, 20.059], [2.165, 3.429, 22.554], [4.0, 9.703, 20.656], [5.411, 7.748, 15.065], [9.167, 3.424, 22.55], [5.666, 1.96, 23.946], [9.167, 7.209, 23.944], [5.684, 9.133, 18.163], [0.416, 5.918, 24.317], [3.917, -0.702, 22.847], [2.16, 5.956, 22.359], [3.888, 4.656, 20.652], [0.417, 0.67, 24.318], [4.566, 7.242, 19.654], [2.314, 4.509, 16.925], [3.99, 2.943, 19.38], [2.168, 0.708, 22.364], [7.482, 4.565, 20.726], [5.745, 5.723, 20.275], [2.166, 1.962, 23.947], [0.047, 0.236, 18.382], [5.796, 4.398, 18.762], [0.706, 2.304, 18.713], [5.667, 3.428, 22.554], [5.667, 5.953, 22.361], [7.445, 7.031, 15.704], [7.938, 1.039, 18.508], [9.471, 8.052, 19.41], [6.384, 5.357, 14.981], [7.417, -0.705, 22.845], [0.415, 4.547, 22.843], [5.691, 10.051, 12.527], [7.088, 7.225, 20.367], [7.416, 0.668, 24.315], [0.417, -0.703, 22.846], [0.399, 6.052, 17.437], [7.418, 4.544, 22.843], [9.169, 5.953, 22.361], [5.666, 7.21, 23.943], [2.167, 8.681, 22.555], [8.484, 1.487, 16.36], [7.348, 6.346, 12.642], [6.16, 6.52, 17.321], [4.433, 7.67, 17.434], [8.045, 8.421, 14.101], [8.741, 5.538, 15.985], [0.284, 8.287, 14.176], [8.265, 2.641, 14.552], [5.106, 3.078, 15.116], [5.436, 1.265, 14.485], [5.708, 8.532, 10.047], [4.548, 6.151, 14.123], [4.084, 0.296, 15.674], [8.779, 8.164, 16.771], [3.907, 9.596, 11.664], [0.03, 8.212, 17.759], [2.053, 0.341, 15.913], [1.891, 3.978, 18.978], [5.68, 2.111, 19.751], [2.795, 3.562, 12.748], [-0.268, 3.555, 17.293], [2.489, 9.373, 13.122], [6.825, 8.295, 12.023], [2.602, 9.685, 17.788]]}, "run_times": ["melt and quench of 2 cells with the learned potential PET-MAD, 64 runs (168 atoms): 2,073 to 5,626 s each on 4 vCPUs (AMD EPYC, Intel Xeon).", "r²SCAN relaxation, 128 runs (168 atoms): 518 to 2,267 s each on 16 vCPUs (AMD EPYC, Intel Xeon).", "HSE06 single point, 4 runs (168 atoms): 678 to 897 s each on 16 vCPUs (AMD EPYC)."]}